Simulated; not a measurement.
{"formula": "K2BaCd2H8", "space_group": "R-3m", "property": "band gap", "method": {"name": "HSE06, without phonons or spin–orbit coupling, but for the values that name the coupling", "program": "dft", "known_error": "In our tests on crystals other than halides to which it gave 4 to 6 eV, HSE06 missed 14 measured band gaps by 0.4 eV on average, nearly always too narrow, and 28 edges of absorption by as much, either way."}, "notes": ["HSE06's band edges were sought on its k-mesh, at points where the ground state's bands lie at or near their edges, and where its own levels pointed to a narrower gap. So a place that symmetry doesn't fix is usually taken from those bands, and is only rough.", "Coordinates of k are in the reciprocal axes of the conventional cell."], "values": {"band_gap_eV": 4.41, "gap_type": "indirect", "valence_top_at": "near k = (0.2, 0.2, 0)", "conduction_bottom_at": "zone-boundary point k = (0, 0, 1.5)", "least_direct_gap_eV": 4.6, "least_direct_gap_at": "zone-boundary point k = (0, 0, 1.5)", "band_gap_with_spin_orbit_eV": 4.4}, "structure": {"cell": {"a": 5.773, "c": 22.245}, "sites": [["K", "6c", 0, 0, 0.2024], ["Ba", "3a", 0, 0, 0], ["Cd", "6c", 0, 0, 0.4079], ["H", "6c", 0, 0, 0.3249], ["H", "18h", 0.1599, 0.8401, 0.0995]], "relaxed_in": "r²SCAN", "starting_structure": "a calculated one, made by putting other elements into a structure from the Materials Project or the Crystallography Open Database and relaxing it with the learned potential PET-OMat"}, "ground_state": {"method": "r²SCAN", "program": "dft", "energy_above_hull_meV_per_atom": 0, "band_gap_eV": 3.84, "magnetic_order": "none"}, "notes_on_the_results": {"notes": ["The gap with spin–orbit coupling is HSE06's, less the 0.01 eV that the coupling takes from the gap in r²SCAN on this structure."]}, "run_times": {"this_property": ["HSE06 single point with band energies (13 atoms, 25 k-points, bands at 7 k-points): 20 s on 16 vCPUs (Intel Xeon).", "r²SCAN+SOC single point with band energies (13 atoms, 49 k-points, with a search for the band edges over many further k-points): 10 s on 16 vCPUs (Intel Xeon).", "Together these used 8.0 vCPU-minutes.", "Of these, the runs added for a study of the band edges with spin–orbit coupling (methods run: r²SCAN+SOC) used 2.7 vCPU-minutes.", "A calculation may also rest on runs that weren't added for it."]}}